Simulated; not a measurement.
{"formula": "VPd6Zn", "space_group": "P4/mmm", "property": "magnetic ordering temperature, exchange couplings and magnons", "method": {"name": "r²SCAN linear response, with a classical Monte Carlo", "program": "The DFT code and UppASD 6.0.2"}, "notes": ["The spins are turned slightly, with all the electrons free to relax, and the energy is mapped on E = −Σ J e·e over pairs of unit vectors, so a positive J favours parallel spins.", "The Curie–Weiss temperature is much rougher than an ordering temperature, and can have the wrong sign where couplings compete.", "A coupling's neighbours are the number of such pairs that an atom of its first site has, on average.", "The remaining notes are on the crystal's structure and ground state.", "r²SCAN can give a metal moments that are too large, or that the real one lacks, and can choose the wrong order."], "caution": "Some of these results are doubtful; see the notes after them.", "values": {"neel_temperature_K": 243, "mean_field_temperature_K": 341, "curie_weiss_temperature_K": -213, "model_keeps_the_order": true, "magnon_bandwidth_meV": 176, "fastest_magnon_speed_km_per_s": 62, "mean_spins_by_hirshfeld_partitioning_μB": {"V": 1.3}, "chief_couplings": [{"pair": "V–V", "distance_Å": 3.87, "neighbours": 4, "spins": "opposed", "J_meV": -13.8}, {"pair": "V–V", "distance_Å": 5.47, "neighbours": 4, "spins": "parallel", "J_meV": 6.3}, {"pair": "V–V", "distance_Å": 7.74, "neighbours": 6, "spins": "33% opposed", "J_meV": -1.7}, {"pair": "V–V", "distance_Å": 8.65, "neighbours": 16, "spins": "half opposed", "J_meV": -0.8}, {"pair": "V–V", "distance_Å": 9.47, "neighbours": 8, "spins": "opposed", "J_meV": -0.9}, {"pair": "V–V", "distance_Å": 10.94, "neighbours": 4, "spins": "parallel", "J_meV": 1.3}, {"pair": "V–V", "distance_Å": 10.94, "neighbours": 8, "spins": "opposed", "J_meV": -0.3}]}, "structure": {"cell": {"a": 3.869, "c": 7.729}, "sites": [["V", "1a", 0, 0, 0], ["Pd", "1c", 0.5, 0.5, 0], ["Pd", "1d", 0.5, 0.5, 0.5], ["Pd", "4i", 0, 0.5, 0.2451], ["Zn", "1b", 0, 0, 0.5]], "relaxed_in": "r²SCAN", "starting_structure": "a calculated one from the Alexandria database"}, "ground_state": {"method": "r²SCAN", "program": "dft", "energy_above_hull_meV_per_atom": 0, "magnetic_order": "antiferromagnetic"}, "notes_on_the_results": {"notes": ["In this calculation it is a metal. The spins of V are given the atoms' own moments, by Hirshfeld's partitioning, since the DFT code's figure for the moment that turns with each is much smaller, or of the other sign. The magnons depend on that choice, and are rough.", "All of one atom's couplings add up to: V +88.0 meV. In such a sum each counts as positive where it favours this order. The model fades them out between 12 and 24 Å, and each sum is of the faded ones, though the chief couplings are given whole. In the model, parallel spins lie 72 meV per spin above this order, with the structure held.", "In the model this order is stable against every small turn, so no spiral, canting or other order lies lower. But the DFT code, with all the couplings that its k-mesh gives and none faded out, warned that the order is unstable. So it is doubtful that the order holds, though the model keeps it.", "The magnons are from linear spin-wave theory without anisotropy. The long waves' speed in the slowest direction couldn't be settled. The higher magnons would be broadened by the electrons' spin flips.", "The response is on a k-mesh of 512 points, with a smearing of 0.1 eV.", "A metal's distant couplings converge slowly. In our test on 142 metals of up to 16 atoms, by the force theorem, a k-mesh 1.5 times as fine, with the couplings faded out by 36 Å, changed the mean-field temperature by a median 1%. It changed those stiffnesses and magnon speeds that we would give as values by a median 3%, and one in ten by over 14%, and it reversed the order's stability against small turns in 9 of the metals."]}, "run_times": {"this_property": ["r²SCAN single point (16 atoms, 75 k-points, spin-polarised, light settings): 20 s on 4 vCPUs (AMD EPYC).", "r²SCAN single point with exchange couplings (16 atoms, 512 k-points, spin-polarised): 7.0 min on 16 vCPUs (Intel Xeon).", "UppASD, classical Heisenberg Monte Carlo temperature scan with the model's ground state and spin waves (2 spins and 494 couplings per cell, supercells of some thousands of spins): 3.5 min on 2 vCPUs (AMD EPYC).", "Together these used 2.0 vCPU-hours."]}}